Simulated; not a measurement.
{"formula": "NaCuZr2Se5", "space_group": "Cmcm", "property": "spin–orbit splittings at the band edges", "method": {"name": "r²SCAN with spin–orbit coupling", "program": "dft", "known_error": "In our tests on 11 semiconductors with no atom heavier than tellurium, r²SCAN's split-off energies were typically 5% under the measured ones (in Carrier and Wei, arXiv:cond-mat/0403409), while its gaps are usually too narrow, and its spin splittings have had only one test against measurement (Sakano et al., arXiv:1205.3005)."}, "notes": ["The bands, and so the gap, were made self-consistent with spin–orbit coupling, with no atom moved.", "The crystal has an inversion, which with time reversal keeps every level twofold, so no band's spins are split.", "Coordinates of k are in the reciprocal axes of the conventional cell.", "The remaining notes are on the crystal's structure and ground state.", "r²SCAN puts Cu's and Ag's filled d levels too high, so such a compound's gap is typically 0.6 to 1.1 eV too narrow, and can close."], "structure": {"cell": {"a": 3.825, "b": 13.764, "c": 16.438}, "sites": [["Na", "4c", 0, 0.028, 0.25], ["Cu", "4c", 0, 0.3134, 0.25], ["Zr", "8f", 0, 0.2137, 0.599], ["Se", "4c", 0, 0.7021, 0.25], ["Se", "8f", 0, 0.1558, 0.0578], ["Se", "8f", 0, 0.4179, 0.1329]], "relaxed_in": "r²SCAN", "starting_structure": "a guess, made by putting other elements into another crystal's structure, and relaxing or resizing it with learned potentials"}, "values": {"r²SCAN_gap_without_the_coupling_eV": 0.66, "r²SCAN_gap_with_the_coupling_eV": 0.61, "valence_top_at": "Γ", "conduction_bottom_at": "zone-boundary point k = (0, 1, 0)", "valence_spin_splitting_meV": 0, "valence_spin_splitting_coefficient_α_eV_Å": 0, "conduction_spin_splitting_meV": 0, "conduction_spin_splitting_coefficient_α_eV_Å": 0}, "ground_state": {"method": "r²SCAN", "program": "dft", "energy_above_hull_meV_per_atom": 0, "magnetic_order": "none"}, "notes_on_the_results": {"notes": ["Without the coupling, neither edge is a threefold level that lies clear of the other bands, so no split-off energy is given."]}, "run_times": {"this_property": ["r²SCAN+SOC single point with band energies (18 atoms, 48 k-points, with a search for the band edges over many further k-points): 50 s on 16 vCPUs (Intel Xeon)."]}}